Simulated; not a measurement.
{"material": "A free film of polar orthorhombic (Pca2₁) HfO2 with (110) faces, 8 layers of cations thick, at +3% biaxial strain, bare", "series": ["A free film of polar orthorhombic (Pca2₁) HfO2 with (110) faces, 8 layers of cations thick, bare. What changes is the strain.", "A free film of HfO2 with faces that come from the fluorite cube's {110}, 8 layers of cations thick, at +3% biaxial strain, bare. What changes is the phase and its face.", "A free film of a compound in the phase polar orthorhombic (Pca2₁) with (110) faces, 8 layers of cations thick, at +3% biaxial strain, bare. What changes is the compound."], "method": "Plane-wave PAW DFT in VASP 6.6.1, with static nuclei and a 600 eV cutoff, on a neutral periodic film of Hf16O32 with 14 Å of vacuum and a dipole correction. It was cut from the crystal's r²SCAN+rVV10 structure (indexed on a cell of 5.225, 5.015 and 5.038 Å at 90.0°, 90.0° and 90.0°), with a face of 5.189 × 7.459 Å at 90.0°. Energies are on a 2×1 k-mesh that is shifted off Γ. Levels are on a 2×2 one with Γ, which can miss a band's edge, and so are HSE06's energies, as differences from r²SCAN+rVV10's. One-shot HSE06 is HSE06's energy and levels on r²SCAN+rVV10's orbitals, without self-consistency. There is no vibrational energy, substrate or electrode. The learned potential PET-MAD, with an electrostatic term of ours, relaxed 417 arrangements of a face on 2 cuts of the crystal, with the inside held, and then 36 whole films. It also relaxed 6 starts made from the forms that like films take at another thickness or strain, in a smaller cell or in a like compound. With steps from PET-MAD, r²SCAN+rVV10 relaxed 3 structures, and this is the lowest that keeps the phase. The others ended -0.01 and -0.26 eV from it. No larger cell was searched, and no other phase unless this film or a like one fell into it. Every atom was free, with no symmetry. The other functionals' values are single points on that structure and on its crystal's. By our own marks, a film keeps its phase if at most a twentieth of its middle layers' bonds break, as few are new, and as vectors they lie within 0.35 Å of the crystal's on average. A bond that moves by over 1.2 Å counts as broken.", "known_errors": ["r²SCAN+rVV10's bare surface energies, as means over Wulff shapes, against 17 measured on oxides, nearly all by calorimetry on powders: 28% off on average (our mark is 25%), and 7 are too large in size; the changes between them are 79% off (mark 50%), and 37 of 49 go the right way. This missed our marks. The measurements disagree too: monoclinic ZrO2 has 3.45 J/m² by its heat of solution (Radha et al., 2009), and 1.93 by that of adsorbing water (Drazin and Castro, 2015).", "r²SCAN+rVV10's shifts of the outer atoms, against 18 from diffraction on TiO2, Al2O3, MgO and ZnO: 64% off on average (our mark is 40%), and 12 are too large in size; 16 of 18 have the right sign. This missed our marks.", "The crystals' ionisation energies in HSE06, one-shot or self-consistent, against 9 from photoemission on oxides and GaN: 7% off on average (our mark is 10%), and 3 are too large in size; the changes between them are 71% off (mark 50%), and 24 of 27 go the right way. This missed our marks.", "A search with twice the effort, from another seed, found a lower form, by over 0.02 J/m², in 0 of 40 bare films that keep their phase. The largest gain was 0.00 J/m², or 0% of their mean surface energy.", "The records give the forms so found, but a film with no such start may have missed as much.", "In PBEsol, Quantum ESPRESSO's energies for each area differ from VASP's by 1.1% on average, in 82 of our bare films.", "On average over the 348 of our bare HfO2 films that had both, one-shot HSE06 differs from self-consistent HSE06 by 0.3% in the energy for each area, +0.05 eV (+0.6%) in the ionisation energy and +0.13 eV (+2.5%) in the gap.", "Another code, our DFT code, with its own PAW files, puts the polar, antipolar and tetragonal crystals' r²SCAN+rVV10 energies over the monoclinic's within 2.1 meV per cation of VASP's, and within 3.5%."], "doubts": ["Some of these results are doubtful; see the notes after them."], "thickness_at_the_crystal's_density_nm": 1.42, "r²SCAN+rVV10_phase": "Of the 78 bonds that its middle has as cut, it has broken 0, and it has made 0 new. As vectors they lie 0.09 Å from the crystal's. The coordination there is 6.6. So it keeps its phase. It is only metastable, as another film that was found lies 0.26 eV a cell (16 meV per cation) lower in r²SCAN+rVV10, at the same lattice. Of the 78 bonds that that one's middle has as cut, it has broken 12, and it has made 0 new. As vectors they lie 0.56 Å from the crystal's. The coordination there is 5.9. So it has left its phase, as it was cut. Of the compound's crystals that we calculated, each turned and strained to fit, the nearest to its middle is non-polar orthorhombic (Pbcn), with the atoms a root-mean-square 0.08 Å off, and the next is polar orthorhombic (Pca2₁), at 0.41 Å.", "energies": {"about": "The film's energy over that of its crystal under the same strain, for the area of its two faces, so it's their mean.", "surface_energy_J_per_m2": {"r²SCAN+rVV10": 1.897, "r²SCAN": 1.661, "PBEsol": 1.532, "LDA": 1.712, "one-shot HSE06": 1.516, "HSE06": 1.509, "spread_as_percent_of_the_main_value": 20}, "the_compound's_usual_phase": "monoclinic (P2₁/c)", "the_film's_energy_over_that_phase's_crystal_meV_per_cation": {"r²SCAN+rVV10": 698.8, "r²SCAN": 629.4, "PBEsol": 598.5, "LDA": 685.5, "one-shot HSE06": 601.5, "HSE06": 600.2}, "its_own_crystal's_part_of_that_meV_per_cation": {"r²SCAN+rVV10": 125.8, "r²SCAN": 127.9, "PBEsol": 135.9, "LDA": 168.4, "one-shot HSE06": 143.8, "HSE06": 144.5}}, "r²SCAN+rVV10_stress": {"about": "The film's stress beyond its crystal's, as the mean of its two faces. It's positive where a face would shrink, and x is along the cell's first axis.", "surface_stress_N_per_m": {"xx": -2.81, "yy": 0.63, "xy": -0.02}, "the_crystal's_own_GPa": {"xx": 13.06, "yy": 11.7, "xy": 0.02}}, "r²SCAN+rVV10_polarisation": {"cations'_mean_shift_against_the_anions_along_x_y_and_the_normal_A": {"in_the_crystal": [-0.254, 0.0, 0.0], "in_the_film's_middle": [-0.255, 0.0, 0.0]}, "about_that_shift": "The film's is the crystal's, plus the mean change in each middle cation's offset from the centre of the 8 anions that are its nearest in the unstrained crystal.", "that_shift_in_the_middle_along_the_crystal's_as_percent_of_it": 100}, "levels_eV": {"the_top's_vacuum_over_the_bottom's": {"r²SCAN+rVV10": 0.0, "r²SCAN": 0.0, "PBEsol": 0.0, "LDA": 0.0, "HSE06": 0.0}, "about_the_edges": "Against the vacuum beside each face. The film's own edges are its last filled and first empty levels, wherever in the film they lie. The crystal's edges are those of the bulk, placed by the mean potential at the middle layers' cations, so they leave out surface states and confinement.", "the_film's_own_edges": {"r²SCAN+rVV10": {"top": {"ionisation_energy": 6.14, "electron_affinity": 1.69}, "bottom": {"ionisation_energy": 6.15, "electron_affinity": 1.69}, "gap": 4.45}, "one-shot HSE06": {"top": {"ionisation_energy": 6.89, "electron_affinity": 1.45}, "bottom": {"ionisation_energy": 6.9, "electron_affinity": 1.45}, "gap": 5.45}, "HSE06": {"top": {"ionisation_energy": 6.82, "electron_affinity": 1.51}, "bottom": {"ionisation_energy": 6.83, "electron_affinity": 1.51}, "gap": 5.31}}, "the_crystal's_edges": {"r²SCAN+rVV10": {"top": {"ionisation_energy": 6.23, "electron_affinity": 1.36}, "bottom": {"ionisation_energy": 6.23, "electron_affinity": 1.36}, "gap": 4.87}, "one-shot HSE06": {"top": {"ionisation_energy": 6.98, "electron_affinity": 0.83}, "bottom": {"ionisation_energy": 6.99, "electron_affinity": 0.83}, "gap": 6.15}, "HSE06": {"top": {"ionisation_energy": 6.91, "electron_affinity": 0.87}, "bottom": {"ionisation_energy": 6.91, "electron_affinity": 0.87}, "gap": 6.04}}}, "r²SCAN+rVV10_structure": {"about": "Coordinations are Hoppe's effective ones, with their weighted bond lengths. An anion's charge is Bader's, with its hydrogens'. A face's anions are those down to 1.2 Å under its outer layer of cations.", "space_group_within_0.05_A": "P2_1", "its_cut_leaves_two_like_faces": true, "the_crystal": {"coordination": 6.6, "bond_A": 2.148, "bader_charge_e": 2.67, "anions": ["4 O on 3 cations at 2.12 Å, -1.33 e", "4 O on 4 cations at 2.21 Å, -1.35 e"]}, "layers_of_cations_from_the_top": {"coordination": [5.1, 6.4, 6.7, 6.6, 6.6, 6.7, 6.4, 5.1], "bond_A": [2.066, 2.143, 2.142, 2.149, 2.149, 2.142, 2.143, 2.066], "bader_charge_e": [2.58, 2.66, 2.66, 2.67, 2.67, 2.66, 2.66, 2.58]}, "spacings_between_them_A": [1.207, 2.229, 1.41, 2.127, 1.41, 2.229, 1.207], "their_changes_from_the_crystal's_percent": [-20.3, 9.3, -7.0, 4.3, -7.0, 9.3, -20.3], "each_face's_anions_and_any_foreign_ones_inside": {"top": ["1 O on 2 cations at 2.00 Å, -1.25 e", "4 O on 3 cations at 2.13 Å, -1.32 e"], "bottom": ["1 O on 2 cations at 2.00 Å, -1.25 e", "4 O on 3 cations at 2.13 Å, -1.32 e"]}, "cell_A": [[5.189, 0.0, 0.0], [0.0, 7.459, 0.0], [0.0, 0.0, 26.8]], "fractional_positions": {"O": "0.0734 0.1505 0.7384; 0.5197 0.5479 0.7381; 0.9901 0.5302 0.7296; 0.5890 0.0210 0.7184; 0.1066 0.8190 0.6910; 0.4980 0.3137 0.6629; 0.9977 0.3016 0.6568; 0.5966 0.7108 0.6564; 0.5008 0.0249 0.6082; 0.1061 0.6230 0.6071; 0.9956 0.0035 0.6015; 0.6091 0.5034 0.5757; 0.1089 0.2967 0.5574; 0.5003 0.7987 0.5302; 0.6012 0.1792 0.5258; 0.0036 0.7737 0.5250; 0.5037 0.5024 0.4750; 0.1012 0.0970 0.4742; 0.0003 0.4775 0.4697; 0.6090 0.9795 0.4425; 0.1090 0.7728 0.4242; 0.4956 0.2727 0.3984; 0.6058 0.6533 0.3929; 0.0007 0.2512 0.3918; 0.0961 0.5652 0.3435; 0.4974 0.9748 0.3432; 0.9977 0.9624 0.3371; 0.6062 0.4572 0.3090; 0.0881 0.2551 0.2815; 0.4895 0.7460 0.2704; 0.0190 0.7282 0.2619; 0.5729 0.1258 0.2616", "Hf": "0.7507 0.7618 0.7208; 0.7744 0.3024 0.7202; 0.2518 0.0686 0.6756; 0.2600 0.5459 0.6753; 0.7464 0.2538 0.5953; 0.7601 0.7771 0.5893; 0.2562 0.0281 0.5419; 0.2518 0.5420 0.5375; 0.7518 0.7341 0.4625; 0.7560 0.2481 0.4581; 0.2602 0.4992 0.4107; 0.2463 0.0223 0.4047; 0.7595 0.7304 0.3246; 0.7515 0.2076 0.3245; 0.2741 0.9740 0.2798; 0.2502 0.5143 0.2792"}}, "notes_on_the_results": {"doubts": ["No barrier towards the lower film was calculated, so this one may only rest on a shoulder on the way there."]}, "run_times": ["a crystal's r²SCAN+rVV10 relaxation in VASP, with steps from PET-MAD, 6 runs (12 atoms): 264 to 519 s each on 8 vCPUs (AMD EPYC).", "a crystal's r²SCAN+rVV10 relaxation in VASP, with steps from PET-MAD, 4 runs (12 to 24 atoms): 415 to 529 s each on 16 vCPUs (AMD EPYC).", "a search of the faces with the learned potential PET-MAD, 3 runs (48 atoms): 152 to 280 s each on 16 vCPUs (AMD EPYC, Intel Xeon).", "a film's r²SCAN+rVV10 relaxation in VASP, with steps from PET-MAD, 3 runs (48 atoms): 298 to 894 s each on 16 vCPUs (AMD EPYC, Intel Xeon).", "relaxations with the learned potential PET-MAD, 3 runs (48 atoms): 24 to 67 s each on 8 vCPUs (AMD EPYC).", "a film's single points in VASP, in r²SCAN+rVV10, r²SCAN, PBEsol and the LDA, with Bader's charges by critic2 (48 atoms): 821 s on 16 vCPUs (AMD EPYC).", "a film's one-shot HSE06 single point in VASP, after one in r²SCAN+rVV10 (48 atoms): 664 s on 16 vCPUs (Intel Xeon).", "a film's HSE06 single point in VASP, after one in r²SCAN+rVV10 (48 atoms): 5,695 s on 32 vCPUs (AMD EPYC).", "a crystal's single points in VASP, in r²SCAN+rVV10, r²SCAN, PBEsol and the LDA, with Bader's charges by critic2, 3 runs (12 atoms): 138 to 279 s each on 8 vCPUs (AMD EPYC, Intel Xeon).", "a crystal's one-shot HSE06 single point in VASP, after one in r²SCAN+rVV10, 4 runs (12 atoms): 124 to 296 s each on 8 vCPUs (AMD EPYC, Intel Xeon).", "a crystal's HSE06 single point in VASP, after one in r²SCAN+rVV10, 4 runs (12 atoms): 583 to 1,012 s each on 32 vCPUs (AMD EPYC).", "a crystal's single points in VASP, in r²SCAN+rVV10, r²SCAN, PBEsol and the LDA, with Bader's charges by critic2 (12 atoms): 176 s on 16 vCPUs (AMD EPYC)."]}